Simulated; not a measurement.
{"formula": "Bi14MoO24", "space_group": "I4/m", "property": "relaxed structure and formation energy", "method": {"name": "r²SCAN", "program": "dft", "known_error": "On oxides and halides in our tests, it missed measured formation enthalpies by 0.07 eV per atom and volumes by 1% on average. Its competing phases and elements may have used any of our builds. Put on one zero, their energies agreed within 0.13 meV per atom in nine of ten, but about one magnetic run in fifty ended in another state."}, "notes": ["The values with spin–orbit coupling rest on a further run, with no atom moved. All the others leave it out. In our tests on four compounds of Pb, formation energies lay 0.12 eV per atom below measured enthalpies on average without the coupling, and 0.03 below with it.", "The hull is built from a list of measured and predicted phases of these elements, in the same method. Most of those were relaxed by a learned potential and then loosely by DFT, which in a few left the potential's cell as it was.", "In our tests the cohesive energies of 22 transition metals missed by 0.4 eV per atom on average, and a compound carries its elements' errors in proportion.", "Without spin–orbit coupling, which lowers free atoms of Tl, Pb, Bi and Po, the cohesive energy is too high.", "A label such as Bi1 counts that element's sites, in the structure's order.", "The formation energy is relative to rhombohedral Bi, bcc Mo and O₂ molecules.", "The relaxed crystal is itself among the listed phases, one from the Materials Project."], "caution": "Some of these results are doubtful; see the notes after them.", "values": {"formation_energy_eV_per_atom": -1.283, "energy_above_hull_meV_per_atom": 110, "cohesive_energy_eV_per_atom": 4.0, "band_gap_eV": 0.27, "gap_is_direct": false, "least_direct_gap_eV": 0.31, "density_g_per_cm3": 8.86, "volume_Å3_per_atom": 16.37, "magnetic_order": "none", "formation_energy_with_spin_orbit_eV_per_atom": -1.121, "band_gap_with_spin_orbit_eV": 0.28, "least_direct_gap_with_spin_orbit_eV": 0.31, "dimensions_of_bonding": 3, "is_polar": false, "nearest_neighbours_Å": {"Mo–O": 1.84, "Bi–O": 2.08}, "neighbours": {"Bi1": "8 O (4 at 2.31 and 4 at 2.78 Å)", "Bi2": "7 O (5 at 2.20 to 2.45 and 2 at 2.76 Å)", "Bi3": "5 O at 2.08 to 2.68 Å", "Mo": "4 O at 1.84 Å [MoO₄ square]", "O1 and O3": "4 Bi (2 at 2.08 to 2.23 and 2 at 2.68 to 2.78 Å, the nearest two 135 to 136° apart)", "O2": "1 Mo at 1.84 Å and 1 Bi at 2.41 Å (Mo–O–Bi 160°)", "O4": "4 Bi at 2.20 to 2.45 Å"}, "shortest_distances_of_other_pairs_Å": {"Bi–Bi": 3.67, "Bi–Mo": 3.96}, "lowest_mixture_of_other_formulas": [{"formula": "Bi2O3", "space_group": "P2_1/c", "share_of_atoms": 0.684, "formation_energy_eV_per_atom": -1.284, "structure_is_from": "the Materials Project"}, {"formula": "Bi10Mo3O24", "space_group": "C2", "share_of_atoms": 0.316, "formation_energy_eV_per_atom": -1.628, "structure_is_from": "the Materials Project"}], "energy_above_that_mixture_meV_per_atom": 109}, "structure": {"cell": {"a": 8.642, "c": 17.093}, "sites": [["Bi", "4e", 0, 0, 0.3444], ["Bi", "8h", 0.2033, 0.4394, 0], ["Bi", "16i", 0.1094, 0.7046, 0.1678], ["Mo", "2a", 0, 0, 0], ["O", "8g", 0, 0.5, 0.1209], ["O", "8h", 0.0491, 0.2067, 0], ["O", "16i", 0.0809, 0.2541, 0.2538], ["O", "16i", 0.1381, 0.177, 0.418]], "relaxed_in": "r²SCAN", "before_relaxation": {"source": "a calculated one from the Materials Project", "space_group": "I4/m", "cell": {"a": 8.711, "c": 17.155}, "sites": [["Bi", "4e", 0, 0, 0.3403], ["Bi", "8h", 0.2026, 0.4382, 0], ["Bi", "16i", 0.1135, 0.7051, 0.1665], ["Mo", "2a", 0, 0, 0], ["O", "8g", 0, 0.5, 0.1156], ["O", "8h", 0.0124, 0.2166, 0], ["O", "16i", 0.079, 0.2479, 0.2537], ["O", "16i", 0.1315, 0.1822, 0.4186]]}}, "notes_on_the_results": {"notes": ["DFT reaches this structure both by itself and after a learned potential has taken the relaxation's first steps. No distortion of lower symmetry was looked for, except any that an order of spins or orbitals brings, so the crystal may be unstable against one.", "With a gap as narrow as this crystal's, r²SCAN can put the wrong valley lowest, as it does in Ge.", "Through its 8 O, Bi1 shares edges with 12 Bi. Through its 7 O, Bi2 shares edges with 7 Bi, and corners with 4 Bi and 1 Mo. Through its 5 O, Bi3 shares edges with 4 Bi, and corners with 7 Bi (Bi–O–Bi 103 to 136°). Through its 4 O, Mo shares corners with 4 Bi.", "The crystal lies 110 meV per atom above another structure of this formula, one from the Materials Project in space group P1. That structure has a formation energy of −1.393 eV per atom and 17.1 Å³ per atom, and is listed with 39 atoms in its primitive cell. On its own mesh of k-points, that structure's gap is 3.2 eV in r²SCAN.", "No moments survive from a start with parallel spins.", "The band gap is indirect, from a point near k = (0, 0, 0.55) to Γ. At their nearest, the two edges' k-points lie 0.20 Å⁻¹ apart. The least direct gap lies at Γ. Here k is in the reciprocal axes of the conventional cell.", "Spin–orbit coupling changes the gap by at most a third, and on average narrows the direct gaps by under a third of the least one, so the bands are taken not to be inverted by it. Its band edges weren't searched for again with spin–orbit coupling, so its gap with that may be too wide.", "In r²SCAN, a gap as narrow as this crystal's is often half the real one, or less."]}, "run_times": {"relaxation_and_ground_state": ["The learned potential PET-MAD, first guess at the structure, which DFT may not use (39 atoms): 16 s on 4 vCPUs (AMD EPYC).", "r²SCAN single point, 7 runs (39 atoms): from 10 s (16 k-points, spin-polarised, light settings) to 28 s (75 k-points, spin-polarised) on 16 vCPUs (AMD EPYC), summing to 2.1 min.", "r²SCAN single point, 2 runs (39 atoms, 16 k-points): 20 s (light settings) and 23 s on 4 vCPUs (AMD EPYC).", "r²SCAN relaxation, 3 runs (39 atoms): from 27 s (32 k-points, 8 steps) to 63 s (3×3×3 k-mesh, spin-polarised, 11 steps) on 16 vCPUs (AMD EPYC), summing to 2.3 min.", "r²SCAN single point with band energies, 2 runs (39 atoms, 36 k-points): 25 s (bands at 50 k-points) and 26 s (bands at 39 k-points) on 16 vCPUs (AMD EPYC).", "r²SCAN+SOC single point with band energies (39 atoms, 16 k-points, bands at 10 k-points): 33 s on 16 vCPUs (AMD EPYC).", "Together these used 96 vCPU-minutes."]}}